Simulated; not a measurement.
{"material": "amorphous SiO₂/largely crystalline HfO₂ with an oxide layer of 75% Dy and 25% Nb", "family": "dipole layers between amorphous silica and largely crystalline hafnia", "design": {"dopant": "Dy", "codopant": "Nb", "share": 25}, "added_cations_1e14_per_cm2": {"Dy": 5.44, "Nb": 1.81}, "method": "Learned potentials made this structure. NEP89 quenched the two films, and PET-MAD relaxed them, and then, with every mass set to 25 u, melted the middle of the stack at 5000 K, held it at 3200 K for 4.5 ps, cooled it to 1400 K in 9 ps and then to 100 K, and relaxed it. r²SCAN in our DFT code at 500 eV (PAW, Γ point, dipole correction) then relaxed it for up to 12 steps, towards 0.12 eV/Å. Atoms tagged 0 stayed where the potentials put them, and those tagged 2 moved as one body. The undoped stacks' and crystalline oxides' values were calculated beforehand in our DFT code, with the same PAW files. A threshold shift is the vacuum step of a blank, which is the same stack with a layer of HfO₂, less this stack's. The learned potential is poor for open 4f shells, so it melted Y in place of Dy, and only the DFT relaxation tells the two apart. There Dy is trivalent, with its 4f electrons held in the core, so their levels are left out of the gap.", "check_against_measurements": "This method missed its check: for six elements, differences between mean shifts were 0.32 V off, where 0.25 was allowed and predicting no change gives 0.44. That supports a large change's direction, and not its size. The other quantities are unchecked. Measured with Dy alone, in other stacks: about −0.25 V from a 1 nm cap, of which an unknown share reached the interface (Van Elshocht et al., Journal of Vacuum Science and Technology B 27, 209, 2009). No measured shift was compared for Nb.", "limits": "There is no silicon channel, gate metal or fixed charge, and the layer was put at the interface by hand. The potentials have no explicit long-range electrostatics. PET-MAD's energies favour large dipoles more than r²SCAN's do, so it probably exaggerates differences between layers. The slab's free faces can set its gap. The melt's height is fixed by an assumed volume for each oxide, which the added thickness mostly repeats.", "note": "This is one small glass. Its step scatters from glass to glass by 0.6 to 1.2 V, depending on the layer, so only the mean of many is a prediction. A state's shares are as our DFT code divides it among the atoms, and another division would give other shares.", "caution": "Some of these results are doubtful; see the notes after them.", "zero_of_the_shifts": "The blank only adds HfO₂ to HfO₂, which should shift nothing, yet its vacuum step lies 0.26 ± 0.05 V from that of the stack with no layer, for an unknown cause. So the zero of these shifts is unsure by about that much, and those from the blank were mostly more negative than the measured ones.", "threshold_shift_of_all_cells_V": {"mean": -0.32, "standard_error": 0.066, "cells": 128, "mean_from_the_stack_with_no_layer": -0.056}, "r2SCAN": {"vacuum_step_hafnia_less_silica_eV": -1.224, "slab_gap_eV": 3.327, "highest_filled_state_shares": {"O": 0.94, "Si": 0.01, "Hf": 0.02, "Dy": 0.03, "Nb": 0.0}, "lowest_empty_state_shares": {"O": 0.33, "Si": 0.01, "Hf": 0.04, "Dy": 0.02, "Nb": 0.61}, "threshold_shift_V": 0.217, "largest_force_left_eV_per_angstrom": 0.284, "dopants": {"Dy": {"effective_coordination_number": 5.42, "oxygen_bond_angstrom": 2.282, "share_of_its_oxygens_on_Si": 0.42, "share_of_its_oxygens_on_Hf": 0.5}, "Nb": {"effective_coordination_number": 4.26, "oxygen_bond_angstrom": 1.902, "share_of_its_oxygens_on_Si": 0.12, "share_of_its_oxygens_on_Hf": 0.5}}, "Si_O_Si_bridges": 43, "oxygens_on_one_Si": 10, "O_O_bonds": 0}, "structure_from_the_learned_potentials": {"cell_angstrom": [10.5, 10.5, 29.0], "elements": "O Si O Si O O O O O O Si O Si O O O O Si O Si O O O Si O O Si O O O O Si Si Si O O Si O Si O O O O O O O Si Si Si O Si O Si Si O Si O O O O Si O Si Si O O O O O O Si O O Hf O O Hf Hf Hf Hf O Hf O O Hf O Hf Hf Hf Hf O Hf O O O Hf O O Hf Hf O O O O O O O O O O O Hf Hf O O O O O Hf O Hf Hf O Hf Hf O O O Hf O O O O O O O Hf O O O O O O O Dy O O O O Dy O O O O O O Nb Dy O Nb Dy O O O Dy Dy", "tags": "0111001110100100101001000110011000001110001100011101000001111011111110112112122221121222211112211221122221221212112122212112111222211211111212111111111111111111111111", "positions_angstrom": [[3.092, 1.121, 7.557], [9.01, 7.882, 11.183], [5.355, 5.994, 9.798], [6.605, 9.226, 11.072], [2.183, 6.984, 5.766], [3.866, 6.94, 7.807], [1.596, 2.422, 9.264], [9.882, 8.164, 9.841], [3.097, 1.202, 11.866], [9.058, 6.115, 8.475], [1.769, 0.36, 11.426], [5.565, 9.463, 7.399], [1.804, 0.98, 8.523], [0.321, 5.88, 10.454], [3.583, 2.873, 5.743], [0.832, 9.074, 6.405], [9.753, 3.328, 10.133], [8.568, 6.41, 6.965], [1.948, 10.441, 9.815], [7.041, 9.083, 7.961], [3.903, 4.361, 8.04], [1.922, 6.155, 12.594], [1.005, 6.893, 8.078], [4.42, 4.039, 6.526], [9.868, 6.897, 6.076], [8.187, 9.289, 11.543], [6.7, 1.47, 11.951], [9.535, 0.22, 5.397], [8.294, 2.97, 8.026], [0.5, 1.405, 11.434], [5.845, 8.143, 12.038], [8.001, 0.454, 5.929], [0.483, 0.132, 6.131], [3.167, 1.306, 5.952], [6.786, 10.088, 5.191], [8.024, 4.979, 6.342], [7.07, 5.17, 13.738], [6.534, 5.177, 12.194], [6.703, 5.651, 10.66], [7.524, 7.674, 7.207], [7.779, 2.079, 5.751], [0.487, 0.898, 7.578], [6.757, 8.86, 9.518], [7.861, 6.803, 10.817], [7.997, 10.326, 7.458], [5.934, 3.531, 6.733], [3.774, 6.914, 6.162], [8.232, 3.146, 9.663], [4.085, 1.772, 13.003], [1.5, 9.795, 12.622], [7.532, 3.424, 6.675], [6.208, 6.52, 14.326], [3.947, 5.738, 8.913], [5.308, 9.598, 5.802], [4.627, 8.132, 5.451], [0.841, 7.464, 6.554], [4.285, 0.281, 5.385], [7.608, 2.048, 10.718], [5.959, 0.16, 11.278], [9.831, 7.747, 12.534], [0.694, 2.777, 10.559], [4.343, 5.45, 5.698], [10.36, 6.742, 9.195], [5.891, 7.999, 13.672], [7.325, 4.443, 9.824], [1.505, 3.85, 11.442], [8.633, 5.497, 14.187], [2.835, 5.73, 10.058], [7.44, 0.981, 13.325], [1.712, 0.873, 5.32], [1.719, 5.446, 11.196], [5.4, 2.399, 12.306], [3.632, 3.212, 21.802], [6.358, 8.686, 18.486], [10.207, 4.785, 19.305], [8.832, 8.458, 23.756], [1.224, 8.401, 18.389], [10.129, 3.207, 23.385], [2.218, 8.46, 22.284], [4.881, 3.208, 23.386], [6.352, 10.208, 21.994], [6.17, 0.234, 15.185], [5.356, 3.082, 18.568], [8.881, 6.707, 21.799], [9.195, 10.26, 19.702], [8.832, 1.46, 23.756], [10.129, 6.707, 23.384], [10.13, 10.206, 23.385], [7.466, 1.458, 22.281], [1.016, 5.03, 17.803], [2.355, 8.358, 20.13], [3.603, 3.366, 19.636], [2.531, 3.471, 17.737], [8.881, 10.206, 21.799], [3.583, 8.46, 23.76], [6.462, 4.913, 18.491], [0.082, 10.081, 17.829], [3.582, 4.964, 23.76], [2.216, 4.961, 22.285], [3.795, 6.663, 19.63], [2.098, 7.751, 15.335], [0.773, 4.958, 23.807], [3.582, 1.461, 23.759], [8.832, 4.959, 23.757], [1.104, 6.71, 21.996], [10.345, 2.728, 17.136], [8.882, 3.208, 21.798], [6.026, 8.457, 23.804], [4.517, 0.481, 13.957], [6.354, 3.207, 21.996], [9.746, 8.241, 15.113], [4.88, 10.207, 23.386], [6.689, 1.48, 18.203], [7.722, 8.483, 20.207], [6.025, 1.457, 23.807], [5.184, 6.689, 17.962], [1.103, 3.208, 21.997], [1.104, 10.21, 21.996], [7.467, 4.958, 22.281], [7.682, 1.483, 20.124], [2.216, 1.459, 22.285], [9.053, 6.832, 19.672], [5.826, 9.367, 16.614], [7.466, 8.458, 22.281], [3.623, 10.112, 19.639], [2.384, 4.952, 20.088], [10.27, 1.463, 19.742], [3.632, 10.209, 21.801], [4.88, 6.707, 23.385], [6.352, 6.707, 21.994], [3.632, 6.71, 21.8], [7.733, 5.077, 20.086], [10.275, 8.519, 19.883], [0.774, 8.458, 23.808], [7.404, 1.393, 16.243], [2.859, 1.492, 20.065], [9.189, 3.074, 19.736], [4.906, 1.746, 16.331], [10.336, 6.899, 17.966], [0.774, 1.457, 23.809], [4.911, 5.042, 19.927], [6.025, 4.956, 23.806], [4.883, 8.393, 19.851], [7.839, 10.178, 18.246], [8.342, 3.394, 15.796], [6.769, 3.748, 14.381], [7.714, 7.109, 18.187], [3.999, 4.656, 15.899], [4.462, 8.319, 14.338], [9.181, 9.694, 13.644], [7.328, 5.074, 16.687], [2.157, 1.156, 15.939], [7.023, 9.056, 14.216], [5.368, 0.192, 18.972], [0.163, 5.249, 16.026], [2.776, 9.586, 17.915], [0.413, 1.056, 16.638], [0.498, 6.634, 14.114], [7.903, 3.176, 18.19], [3.531, 2.88, 15.991], [2.674, 9.628, 14.477], [2.438, 6.605, 17.965], [10.018, 0.733, 15.098], [3.342, 2.761, 14.072], [8.748, 6.729, 16.25], [4.01, 6.831, 16.033]]}, "structure_after_r2SCAN": {"cell_angstrom": [10.5, 10.5, 29.0], "elements": "O Si O Si O O O O O O Si O Si O O O O Si O Si O O O Si O O Si O O O O Si Si Si O O Si O Si O O O O O O O Si Si Si O Si O Si Si O Si O O O O Si O Si Si O O O O O O Si O O Hf O O Hf Hf Hf Hf O Hf O O Hf O Hf Hf Hf Hf O Hf O O O Hf O O Hf Hf O O O O O O O O O O O Hf Hf O O O O O Hf O Hf Hf O Hf Hf O O O Hf O O O O O O O Hf O O O O O O O Dy O O O O Dy O O O O O O Nb Dy O Nb Dy O O O Dy Dy", "tags": "0111001110100100101001000110011000001110001100011101000001111011111110112112122221121222211112211221122221221212112122212112111222211211111212111111111111111111111111", "positions_angstrom": [[3.092, 1.121, 7.557], [8.928, 8.024, 11.096], [5.391, 6.098, 9.622], [6.529, 9.348, 10.953], [2.183, 6.984, 5.766], [3.866, 6.94, 7.807], [1.573, 2.453, 9.225], [9.763, 8.234, 9.714], [2.959, 1.53, 11.732], [9.058, 6.115, 8.475], [1.703, 0.541, 11.444], [5.565, 9.463, 7.399], [1.804, 0.98, 8.523], [0.366, 6.057, 10.5], [3.583, 2.873, 5.743], [0.832, 9.074, 6.405], [9.773, 3.526, 10.068], [8.568, 6.41, 6.965], [1.906, 10.497, 9.867], [7.041, 9.083, 7.961], [3.903, 4.361, 8.04], [1.995, 6.208, 12.625], [1.005, 6.893, 8.078], [4.42, 4.039, 6.526], [9.868, 6.897, 6.076], [8.102, 9.43, 11.444], [6.622, 1.57, 11.677], [9.535, 0.22, 5.397], [8.294, 2.97, 8.026], [0.367, 1.514, 11.361], [5.708, 8.316, 11.886], [8.001, 0.454, 5.929], [0.483, 0.132, 6.131], [3.167, 1.306, 5.952], [6.786, 10.088, 5.191], [8.024, 4.979, 6.342], [6.64, 5.349, 13.548], [6.121, 5.331, 12.024], [6.649, 5.758, 10.573], [7.524, 7.674, 7.207], [7.779, 2.079, 5.751], [0.487, 0.898, 7.578], [6.748, 8.79, 9.482], [7.839, 6.847, 10.892], [7.997, 10.326, 7.458], [5.934, 3.531, 6.733], [3.774, 6.914, 6.162], [8.263, 3.263, 9.615], [4.053, 2.059, 12.789], [1.395, 10.143, 12.766], [7.532, 3.424, 6.675], [5.757, 6.675, 14.151], [3.947, 5.738, 8.913], [5.308, 9.598, 5.802], [4.627, 8.132, 5.451], [0.841, 7.464, 6.554], [4.285, 0.281, 5.385], [7.669, 2.091, 10.569], [5.874, 0.293, 10.967], [9.873, 8.038, 12.366], [0.67, 2.881, 10.494], [4.343, 5.45, 5.698], [10.342, 6.796, 9.187], [5.668, 8.196, 13.505], [7.327, 4.521, 9.832], [1.475, 3.931, 11.406], [8.184, 5.787, 13.851], [2.883, 5.735, 10.094], [7.358, 1.041, 13.033], [1.712, 0.873, 5.32], [1.743, 5.522, 11.219], [5.371, 2.566, 11.985], [3.097, 3.585, 21.199], [5.926, 9.051, 18.022], [9.666, 5.24, 18.879], [8.298, 8.831, 23.153], [0.822, 8.709, 17.648], [9.594, 3.58, 22.782], [1.683, 8.833, 21.681], [4.346, 3.581, 22.783], [5.818, 10.581, 21.391], [6.17, 0.473, 14.773], [4.734, 3.312, 17.894], [8.347, 7.08, 21.196], [8.789, 10.594, 19.167], [8.297, 1.833, 23.153], [9.594, 7.08, 22.781], [9.596, 10.58, 22.782], [6.931, 1.831, 21.678], [0.547, 5.349, 17.359], [1.857, 8.756, 19.46], [3.083, 3.72, 19.091], [2.168, 3.888, 17.202], [8.346, 10.58, 21.196], [3.048, 8.834, 23.157], [5.92, 5.155, 17.849], [-0.142, 10.57, 17.312], [3.048, 5.337, 23.158], [1.682, 5.334, 21.682], [3.354, 7.022, 19.1], [1.9, 8.137, 15.195], [0.239, 5.331, 23.204], [3.048, 1.834, 23.156], [8.298, 5.332, 23.154], [0.569, 7.083, 21.393], [9.984, 3.324, 17.044], [8.348, 3.581, 21.195], [5.491, 8.83, 23.202], [4.48, 0.718, 13.63], [5.82, 3.58, 21.393], [9.755, 8.808, 14.871], [4.346, 10.58, 22.783], [6.284, 1.751, 17.618], [7.245, 8.841, 19.662], [5.49, 1.83, 23.204], [4.904, 7.089, 17.543], [0.569, 3.581, 21.394], [0.569, 10.583, 21.393], [6.932, 5.331, 21.678], [7.21, 1.886, 19.562], [1.681, 1.832, 21.682], [8.584, 7.182, 19.007], [5.422, 9.711, 16.161], [6.931, 8.831, 21.678], [3.167, 10.458, 19.041], [1.84, 5.293, 19.515], [9.809, 1.83, 19.236], [3.097, 10.582, 21.198], [4.345, 7.08, 22.782], [5.818, 7.08, 21.391], [3.098, 7.084, 21.198], [7.139, 5.496, 19.441], [9.817, 8.853, 19.166], [0.24, 8.831, 23.206], [7.324, 1.692, 15.788], [2.332, 1.82, 19.434], [8.71, 3.441, 19.137], [4.817, 1.811, 15.928], [9.97, 7.182, 17.336], [0.24, 1.83, 23.206], [4.392, 5.323, 19.324], [5.49, 5.33, 23.204], [4.384, 8.757, 19.356], [7.451, 10.545, 17.732], [8.208, 3.862, 15.462], [6.44, 3.93, 14.232], [7.455, 7.799, 17.496], [4.22, 4.936, 15.876], [4.23, 8.614, 14.065], [9.453, 10.166, 13.312], [7.207, 5.567, 16.37], [2.023, 1.698, 15.759], [6.959, 9.028, 14.103], [4.951, 0.523, 18.506], [-0.097, 5.504, 15.474], [2.487, 9.888, 17.188], [0.258, 1.681, 16.418], [0.515, 7.037, 13.948], [7.346, 3.509, 17.634], [3.582, 3.205, 15.832], [2.722, 10.09, 14.762], [2.102, 6.882, 17.453], [9.947, 1.452, 14.834], [3.469, 3.112, 13.897], [8.235, 7.362, 15.544], [3.778, 7.07, 15.66]]}, "notes_on_the_results": {"known_limit": "Where our DFT code holds a lanthanide's 4f shell in the core, it uses pslibrary's PAW files with an added f projector. That projector was set by agreement with VASP, so a repeat in VASP isn't wholly independent. "}, "run_times": ["melt and quench of 2 cells with the learned potential PET-MAD, 64 runs (166 atoms): 2,020 to 5,031 s each on 4 vCPUs (AMD EPYC, Intel Xeon).", "r²SCAN relaxation in our DFT code, 128 runs (166 atoms): 117 to 952 s each on 16 vCPUs (AMD EPYC, Intel Xeon).", "HSE06 single point in our DFT code, 4 runs (166 atoms): 514 to 1,185 s each on 16 vCPUs (AMD EPYC, Intel Xeon)."]}